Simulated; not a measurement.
{"formula": "La3AuSi3", "space_group": "Imm2", "property": "relaxed structure and formation energy", "method": {"name": "r²SCAN", "program": "our DFT code", "known_error": "On alloys and other crystals with few anions or none in our tests, it missed measured formation enthalpies by 0.05 eV per atom and volumes by 1.5% on average. Its competing phases and elements may have used any of our builds. Put on one zero, their energies agreed within 0.13 meV per atom in nine of ten, but about one magnetic run in fifty ended in another state."}, "notes": ["A learned potential took the relaxation's first steps, and DFT finished it. No distortion of lower symmetry was looked for, except any that an order of spins or orbitals brings, so the crystal may be unstable against one.", "The values with spin–orbit coupling rest on a further run, with no atom moved and the spins started along c. All the others leave it out. In our tests on six compounds, our DFT code and VASP differed by 0.01 eV per atom on average in the coupling's effect on the formation energy.", "The hull is built from a list of measured and predicted phases of these elements, in the same method. Most of those were relaxed by a learned potential and then loosely by DFT, which in a few left the potential's cell as it was.", "In our tests the cohesive energies of 22 transition metals missed by 0.4 eV per atom on average, and a compound carries its elements' errors in proportion.", "The states at the Fermi level are averaged over about 0.1 eV.", "A label such as La1 counts that element's sites, in the structure's order.", "The formation energy is relative to double hcp La, fcc Au and diamond Si.", "Our list of phases has no other structure of this formula, so none was compared.", "r²SCAN can give a metal moments that are too large, or that the real one lacks, and can choose the wrong order."], "values": {"formation_energy_eV_per_atom": -0.837, "energy_above_hull_meV_per_atom": 28, "cohesive_energy_eV_per_atom": 5.01, "band_gap_eV": 0.0, "states_at_fermi_level_per_eV_per_atom": 0.47, "unenhanced_sommerfeld_coefficient_mJ_per_K2_per_mol_of_atoms": 1.11, "density_g_per_cm3": 6.62, "volume_Å3_per_atom": 25.03, "magnetic_order": "antiferromagnetic", "kind_of_order_is_decided_in_this_method": true, "net_moment_μB_per_formula_unit": 0.0, "formation_energy_with_spin_orbit_eV_per_atom": -0.851, "band_gap_with_spin_orbit_eV": 0.0, "states_at_fermi_level_with_spin_orbit_per_eV_per_atom": 0.5, "dimensions_of_bonding": 3, "is_polar": true, "nearest_neighbours_Å": {"Au–Si": 2.45, "Si–Si": 2.49, "La–Si": 3.16}, "neighbours": {"La1": "7 Si (2 at 3.16, 4 at 3.17 and 1 at 3.31 Å) and 6 La (4 at 3.90 and 2 at 3.99 Å)", "La2": "5 Si (4 at 3.17 and 1 at 3.31 Å), 2 Au at 3.21 Å and 4 La at 3.90 Å", "La3": "8 Si (4 at 3.27, 2 at 3.37 and 2 at 3.51 Å), 4 Au at 3.31 Å and 2 La at 3.99 Å", "Au": "3 Si (1 at 2.45 and 2 at 2.53 Å) and 6 La (2 at 3.21 and 4 at 3.31 Å)", "Si1": "2 Si at 2.49 Å (114° apart) and 7 La (4 at 3.17, 1 at 3.31 and 2 at 3.37 Å)", "Si2": "2 Au at 2.53 Å (111° apart) and 7 La (4 at 3.17, 1 at 3.31 and 2 at 3.51 Å)", "Si3": "1 Au at 2.45 Å, 2 Si at 2.49 Å and 6 La (2 at 3.16 and 4 at 3.27 Å)"}, "lowest_mixture_of_other_formulas": [{"formula": "LaSi", "space_group": "Cmcm", "share_of_atoms": 0.571, "formation_energy_eV_per_atom": -0.809, "structure_is_from": "the Materials Project"}, {"formula": "LaAuSi", "space_group": "P6_3/mmc", "share_of_atoms": 0.429, "formation_energy_eV_per_atom": -0.94, "structure_is_by_analogy": true}], "energy_above_that_mixture_meV_per_atom": 28}, "structure": {"cell": {"a": 4.17, "b": 4.453, "c": 18.867}, "sites": [["La", "2a", 0, 0, 0], ["La", "2a", 0, 0, 0.3709], ["La", "2b", 0, 0.5, 0.6805], ["Au", "2b", 0, 0.5, 0.2482], ["Si", "2a", 0, 0, 0.5466], ["Si", "2a", 0, 0, 0.8244], ["Si", "2b", 0, 0.5, 0.1185]], "relaxed_in": "r²SCAN", "before_relaxation": {"source": "a calculated one, made by putting other elements into a structure from the Materials Project or the Crystallography Open Database and relaxing it with the learned potential PET-OMat", "space_group": "Imm2", "cell": {"a": 4.176, "b": 4.463, "c": 18.785}, "sites": [["La", "2a", 0, 0, 0], ["La", "2a", 0, 0, 0.3694], ["La", "2b", 0, 0.5, 0.6791], ["Au", "2b", 0, 0.5, 0.2483], ["Si", "2a", 0, 0, 0.5449], ["Si", "2a", 0, 0, 0.8249], ["Si", "2b", 0, 0.5, 0.1169]]}}, "notes_on_the_results": {"notes": ["The relaxed crystal is itself among the listed phases, one from Alexandria."]}, "run_times": {"relaxation_and_ground_state": ["The learned potential PET-MAD, first guess at the structure, which DFT may not use (7 atoms): 12 s on 4 vCPUs (Intel Xeon).", "Our DFT code, r²SCAN single point, 4 runs (7 atoms): from 13 s (200 k-points, light settings) to 22 s (192 k-points, spin-polarised, light settings) on 4 vCPUs (AMD EPYC), summing to 69 s.", "Our DFT code, r²SCAN single point, 6 runs (spin-polarised): from 22 s (7 atoms, 512 k-points) to 69 s (14 atoms, 100 k-points, light settings) on 16 vCPUs (AMD EPYC), summing to 3.9 min.", "Our DFT code, r²SCAN relaxation, 2 runs (spin-polarised): 34 s (7 atoms, 243 k-points, 5 steps) and 58 s (14 atoms, 256 k-points, 4 steps) on 16 vCPUs (AMD EPYC).", "Our DFT code, r²SCAN single point with band energies (14 atoms, 256 k-points, bands at 156 k-points, spin-polarised): 74 s on 16 vCPUs (AMD EPYC).", "Our DFT code, r²SCAN single point with density of states (14 atoms, 50 k-points, 400-point k-mesh for the density of states, spin-polarised): 40 s on 16 vCPUs (AMD EPYC).", "Our DFT code, r²SCAN+SOC single point with density of states (14 atoms, 50 k-points, 400-point k-mesh for the density of states): 86 s on 16 vCPUs (AMD EPYC).", "Together these used 2.4 vCPU-hours."]}}